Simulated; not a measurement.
{"title": "First ligand exchange, on hydroxylated anatase TiO₂(001), with 4.7 terminal OH per nm²: ZnEt₂ binds at O–H and loses Et as C₂H₆", "sort": "first ligand exchange", "process": "Steps of this sort occur in a precursor's half-cycle of atomic layer deposition. These molecules and this surface are one of many combinations that were calculated for comparison, and need not be a working process.", "equation": "O–H* + ZnEt₂ → O–ZnEt* + C₂H₆", "notation": "A star marks what is bound to the surface. Et is ethyl.", "surface": "hydroxylated anatase TiO₂(001), with 4.7 terminal OH per nm²", "molecules": ["ZnEt₂, diethylzinc (DEZ)", "C₂H₆, ethane"], "series": [{"series": "on several surfaces: ZnEt₂ binds at X–H and loses Et as C₂H₆", "what_changes": "the surface", "here": "hydroxylated anatase TiO₂(001), with 4.7 terminal OH per nm²"}], "method": {"slab": "The slab was cut from the bulk crystal, with 4 trilayers, of which the lowest 2 are held. Split water has opened every third row of its Ti–O–Ti bridges, at places that were sought with the learned potential PET-MAD and ranked in r²SCAN+rVV10. Its back has the same ending, which is held too. The cell has r²SCAN+rVV10's own lattice constants. The spacing of the opened rows is this cell's, and the slab leaves out the real clean face's reconstruction. One OH in six gives no hydrogen bond. For this record DFT relaxed all but the 63 held atoms of the slab's 126 (Ti₃₆H₁₂O₇₈), in a periodic cell of 11.33 by 11.33 Å at 90° (1.28 nm²) that is 27.5 Å high.", "dft": "Plane-wave PAW DFT in our DFT code, with a cutoff of 540 eV (around which the plane waves fade out), a 2×2 mesh of k-points shifted from Γ by 0.5 and 0.5 of a step, Gaussian smearing of 0.01 eV and a dipole correction. Each gas is one molecule in a box, at the same cutoff. Structures were converged on r²SCAN+rVV10's own forces, to 0.03 eV/Å unless a doubt says otherwise, by our optimiser, in which a learned potential only chooses the next point. Each energy is then a single point with a search for lower electronic states, magnetic ones included. The values in HSE06-D3(BJ), rev-vdW-DF2 and RPBE are such single points on r²SCAN+rVV10's structures, and not those methods' own minima or saddles. RPBE has no dispersion term, so can put a state that dispersion binds, as it does a large adsorbed molecule, far too high.", "search": "Paths were searched with the potential PET-MAD (PET-MAD-S 1.6, learned from r²SCAN without spin), with D3(BJ) added. From 26 choices of reacting atoms it relaxed 270 poses with the bonds half made, tried to climb from 33 of them to saddles, and drove the bonds from 20 other starts, and found 49 paths, repeats included. The choices were of these sorts: at an OH bonded to one Ti, with that group's own hydrogen; at an OH bonded to one Ti, with the proton of a neighbour, an OH bonded to one Ti; at an OH bonded to one Ti, with that group's own hydrogen, from a start that also touches an OH bonded to one Ti; at an OH bonded to one Ti, with that group's own hydrogen, from a start that also touches an O atom bonded to three Ti. A second learned potential made 192 further searches for saddles and relaxed 200 poses of the adsorbed gas. The path that is given began as the second potential's proposal. 9 of the lowest paths were then tried in DFT. The record gives one that runs downhill from the gas if there is one, and otherwise the lowest, preferring those without side reactions. Each saddle has a negative curvature in DFT, and was followed down on both sides. A lower path, or another reaction altogether, may exist. Any barrier between the gas and the path's start wasn't searched for in DFT.", "zero_point_terms": "They are harmonic, from the vibrations of 17 atoms at and around the reacting bonds, with all the others held. Each is for r²SCAN+rVV10's own states, and needn't suit a method whose value is between others. None is given for a value whose free molecule isn't wholly among those atoms.", "warnings": "The optimiser's points go through the program's interface for dynamics, which can warn of a trajectory's energy whenever the search jumps to an unrelated structure. A real change of electronic state at a given structure shows against its single point, and is then listed as a doubt."}, "known_errors": ["This sort of step missed our check against measurements. Against 4 measured apparent activation energies, of silanes with silica's OH and of water with Al–CH₃, with zero-point terms added, r²SCAN+rVV10 was off by 0.27 eV on average (31% of their mean size), and too low in 2. On the same structures the error was 0.26 eV (30%) in HSE06-D3(BJ), 0.28 eV (33%) in rev-vdW-DF2, 0.48 eV (56%) in RPBE. Of 5 differences over 0.3 eV between those cases, r²SCAN+rVV10 had the right sign in 3, and was off by 0.45 eV (55%) on average. One reference was measured in supercritical CO₂, and one is our slope through two measured rates. No barrier of a metal precursor, or on a nitride, was checked. As a rough test of energies, one molecule's ligand exchanges in r²SCAN+rVV10 released this share of a whole cycle's measured heat, which includes the film's condensation: 72% for Al₂O₃.", "In 97 random steps of this kind, searched with one potential, a second search with twice the tries found a path more than 0.1 eV lower, or one with no barrier, in 16, where barriers averaged 0.9 eV. Three slower ones hadn't ended, and neither search can find a mechanism that wasn't among its routes.", "On our structures, mostly of non-metals, VASP's single points repeated 133 of r²SCAN+rVV10's barriers to 0.008 eV on average (1% of their mean size), and 159 reaction energies to 0.012 eV (1%). A finer k-mesh moved such values by under 0.01 eV on average (under 1%), and by 0.17 eV at most.", "Energies are electronic ones, extrapolated to no smearing, with no zero-point, thermal or entropy terms and no spin–orbit coupling. They hold for this slab and coverage, and the slab's size wasn't varied for this case."], "reacting_bonds": {"site_and_mechanism": "at an OH bonded to one Ti, with that group's own hydrogen, from a start that also touches an O atom bonded to three Ti (as the search began, since a pair that it drew together doesn't meet on the path)", "bonds_to_form": ["H124–C129", "Zn127–O115"], "bonds_to_break": ["O115–H124", "Zn127–C129"], "pairs_that_the_search_drew_together": ["Zn127–O93"]}, "outcome": "One saddle was found on the path.", "values": [{"quantity": "barrier"}, {"quantity": "saddle's energy from the gas", "definition": "The energy of the saddle less that of the reactants apart. It's negative where the saddle lies below the gas's level.", "eV": {"r²SCAN+rVV10": -0.43, "HSE06-D3(BJ)": -0.39, "rev-vdW-DF2": -0.18, "RPBE": 0.76}, "agreement": "The slab's 3 methods with dispersion agree on the sign, and span 0.25 eV, or 58% of r²SCAN+rVV10's value. RPBE, without dispersion, has the opposite sign to r²SCAN+rVV10."}, {"quantity": "reverse barrier"}, {"quantity": "largest rise"}, {"quantity": "adsorption energy", "definition": "The energy of the adsorbed complex less that of the reactants apart. It's negative where the gas binds, before it reacts. Only places near the reacting sites were searched.", "eV": {"r²SCAN+rVV10": -0.73, "HSE06-D3(BJ)": -0.76, "rev-vdW-DF2": -0.5, "RPBE": 0.35}, "agreement": "The slab's 3 methods with dispersion agree on the sign, and span 0.26 eV, or 36% of r²SCAN+rVV10's value. RPBE, without dispersion, has the opposite sign to r²SCAN+rVV10."}, {"quantity": "reaction energy", "definition": "The energy of the products apart less that of the reactants apart. It's negative where the step releases energy. The surface after was relaxed from this path's end, and may not be in its lowest form.", "eV": {"r²SCAN+rVV10": -1.85, "HSE06-D3(BJ)": -1.82, "rev-vdW-DF2": -1.64, "RPBE": -1.27}, "agreement": "The slab's 3 methods with dispersion agree on the sign, and span 0.21 eV, or 11% of r²SCAN+rVV10's value. RPBE, without dispersion, has the same sign as r²SCAN+rVV10."}, {"quantity": "reaction energy before anything leaves", "definition": "The energy of the path's end less that of the reactants apart.", "eV": {"r²SCAN+rVV10": -2.11, "HSE06-D3(BJ)": -2.06, "rev-vdW-DF2": -1.8, "RPBE": -0.99}, "agreement": "The slab's 3 methods with dispersion agree on the sign, and span 0.31 eV, or 15% of r²SCAN+rVV10's value. RPBE, without dispersion, has the same sign as r²SCAN+rVV10."}, {"quantity": "desorption energy of what leaves", "definition": "The energy of the products apart less that of the path's end. It includes the surface's relaxation afterwards, and no barrier to it was searched for.", "eV": {"r²SCAN+rVV10": 0.26, "HSE06-D3(BJ)": 0.24, "rev-vdW-DF2": 0.16, "RPBE": -0.28}, "agreement": "The slab's 3 methods with dispersion agree on the sign, and span 0.10 eV, or 38% of r²SCAN+rVV10's value. RPBE, without dispersion, has the opposite sign to r²SCAN+rVV10.", "zero_point_term_to_add_eV": {"r²SCAN+rVV10": -0.03}}], "notes": ["A separate search over sites and conformers found no product of this equation alone that lies more than 0.05 eV below this path's."], "states": {"about": "All of these are r²SCAN+rVV10's, unless a key names another method. An atom's number is its place in the cell, and a bonded neighbour is any atom within about 1.3 times the sum of the covalent radii, which at a saddle can be a mere contact. Energies count from the surface before the step, with any arriving gas far away. An imaginary wavenumber is from DFT's curvature along a direction that the optimiser's model gave, so its size is a lower limit. Stiff vibrations are the harmonic ones above 1300 cm⁻¹, of the atoms around the reacting bonds alone. A slab's gap and edges are those of the whole thin slab at its k-points, surface states and underside included, so they aren't the material's own. Those points omit Γ, so they can overstate even the slab's gap, and serve only to compare states. Where a molecule has no bound empty level, its LUMO is a state of its box. The dipole is the whole cell's, and is positive where its positive end is on top.", "in_order": [{"state": "the surface before the step", "is": "a minimum", "lengths_Å": {"O115–H124": 0.97}, "stiff_vibrations_per_cm": [3631], "bonded_neighbours_Å": {"O93": "Ti103 1.94, Ti76 1.94, Ti105 1.96", "O115": "H124 0.97, Ti103 1.85", "H124": "O115 0.97"}, "bader_charges_e": {"O93": -1.2, "O115": -1.17, "H124": 0.62}, "gap_eV": {"r²SCAN+rVV10": 3.1, "HSE06-D3(BJ)": 4.25}, "band_edges_from_the_vacuum_eV": {"r²SCAN+rVV10": {"highest_filled": -8.0, "lowest_empty": -4.9}, "HSE06-D3(BJ)": {"highest_filled": -8.79, "lowest_empty": -4.54}}, "dipole_e_Å": 0.01}, {"state": "the arriving gas", "is": "a molecule of ZnC₄H₁₀", "lengths_Å": {"Zn127–C129": 1.93}, "bonded_neighbours_Å": {"Zn127": "C136 1.93, C129 1.93", "C129": "H134 1.10, H133 1.10, C128 1.53, Zn127 1.93"}, "bader_charges_e": {"Zn127": 0.78, "C129": -0.31}, "homo_lumo_gap_eV": {"r²SCAN+rVV10": 5.15, "HSE06-D3(BJ)": 5.59}}, {"state": "the adsorbed complex", "is": "a minimum off the path, the lowest that was found with the gas whole, which may lie at another site", "energy_eV": -0.73, "lengths_Å": {"Zn127–C129": 1.96, "Zn127–O119": 2.51, "Zn127–O116": 2.69}, "bonded_neighbours_Å": {"O116": "H121 1.00, Ti105 1.78", "O119": "H122 1.00, Ti108 1.78", "Zn127": "C136 1.94, C129 1.96", "C129": "H133 1.10, H134 1.10, C128 1.53, Zn127 1.96"}, "bader_charges_e": {"O116": -1.18, "O119": -1.17, "Zn127": 0.87, "C129": -0.3, "sum over the atoms from the gas": 0.03}, "gap_eV": {"r²SCAN+rVV10": 0.37, "HSE06-D3(BJ)": 1.2}, "dipole_e_Å": -0.18}, {"state": "the path's start", "is": "a minimum", "energy_eV": -0.6, "lengths_Å": {"H124–C129": 2.16, "Zn127–O115": 3.34, "O115–H124": 0.98, "Zn127–C129": 1.96, "Zn127–O93": 3.93}}, {"state": "the saddle", "is": "a saddle", "energy_eV": -0.43, "lengths_Å": {"H124–C129": 1.52, "Zn127–O115": 2.89, "O115–H124": 1.16, "Zn127–C129": 2.06, "Zn127–O93": 3.49}, "angles_deg": {"O115–H124–C129": 160, "Zn127–C129–H124": 66, "H124–O115–Zn127": 32, "C129–Zn127–O115": 62}, "imaginary_wavenumber_per_cm": 793, "bonded_neighbours_Å": {"O93": "Ti105 1.95, Ti76 1.96, Ti103 1.97", "O115": "H124 1.16, Ti103 1.77", "H124": "O115 1.16", "Zn127": "C136 1.94, C129 2.06, O116 2.12", "C129": "H134 1.09, H133 1.11, C128 1.53, Zn127 2.06"}, "bader_charges_e": {"O93": -1.22, "O115": -1.15, "H124": 0.48, "Zn127": 0.94, "C129": -0.39}, "gap_eV": {"r²SCAN+rVV10": 1.28, "HSE06-D3(BJ)": 2.11}, "dipole_e_Å": 0.14, "other_bonds_since_the_reactants": "O116–Zn127 formed"}, {"state": "the path's end", "is": "a minimum", "energy_eV": -2.11, "lengths_Å": {"H124–C129": 1.09, "Zn127–O115": 1.91, "O115–H124": 3.03, "Zn127–C129": 3.01, "Zn127–O93": 3.15}, "bonded_neighbours_Å": {"O93": "Ti76 1.94, Ti105 1.94, Ti103 1.96", "O115": "Ti103 1.76, Zn127 1.91", "H124": "C129 1.09", "Zn127": "O115 1.91, O116 2.14, C136 1.93", "C129": "H134 1.09, H133 1.09, H124 1.09, C128 1.52"}, "bader_charges_e": {"O93": -1.2, "O115": -1.14, "H124": -0.02, "Zn127": 1.05, "C129": 0.03}, "gap_eV": {"r²SCAN+rVV10": 1.5, "HSE06-D3(BJ)": 2.36}, "dipole_e_Å": 0.1, "other_bonds_since_the_reactants": "O116–Zn127 formed"}, {"state": "the surface after the step", "is": "a minimum", "lengths_Å": {"Zn127–O115": 1.9, "Zn127–O93": 3.24}, "stiff_vibrations_per_cm": [1447, 3024, 3062], "bonded_neighbours_Å": {"O93": "Ti76 1.94, Ti105 1.94, Ti103 1.96", "O115": "Ti103 1.75, Zn127 1.90", "Zn127": "O115 1.90, O116 2.12, C136 1.93"}, "bader_charges_e": {"O93": -1.2, "O115": -1.14, "Zn127": 1.04}, "gap_eV": {"r²SCAN+rVV10": 1.59, "HSE06-D3(BJ)": 2.44}, "band_edges_from_the_vacuum_eV": {"r²SCAN+rVV10": {"highest_filled": -6.43, "lowest_empty": -4.85}, "HSE06-D3(BJ)": {"highest_filled": -6.96, "lowest_empty": -4.53}}, "dipole_e_Å": 0.05, "other_bonds_since_the_reactants": "O116–Zn127 formed"}, {"state": "the leaving gas", "is": "a molecule of C₂H₆", "lengths_Å": {"H124–C129": 1.09}, "bonded_neighbours_Å": {"H124": "C129 1.09", "C129": "H124 1.09, H134 1.09, H133 1.09, C128 1.52"}, "bader_charges_e": {"H124": -0.02, "C129": 0.06}, "homo_lumo_gap_eV": {"r²SCAN+rVV10": 8.37, "HSE06-D3(BJ)": 8.77}}]}, "structures": {"about": "Positions in Å of the reacting groups and the atoms that hold them, with the vacuum along +z. The slab is periodic in its plane, so two bonded atoms may be printed a cell apart. The minima and saddles are r²SCAN+rVV10's.", "the path's start": "Ti76 1.88 5.60 13.12; O93 1.89 5.79 15.09; Ti103 3.77 6.08 15.52; Ti105 -0.01 6.03 15.54; O115 3.87 5.03 17.03; O116 0.08 5.15 17.12; H124 3.19 5.08 17.74; Zn127 1.32 5.98 18.97; C128 3.28 4.03 20.19; C129 2.02 4.18 19.33; H130 3.45 2.99 20.48; H131 4.18 4.38 19.68; H132 3.20 4.61 21.11; H133 1.16 3.78 19.88; H134 2.08 3.53 18.45; C135 -0.72 8.08 19.14; C136 0.79 7.84 19.08; H137 -1.15 7.68 20.07; H138 -0.97 9.15 19.11; H139 -1.25 7.60 18.32; H140 1.22 8.36 18.21; H141 1.27 8.29 19.95", "the saddle": "Ti76 1.89 5.60 13.12; O93 1.87 5.85 15.06; Ti103 3.76 6.08 15.56; Ti105 -0.02 6.05 15.52; O115 3.74 5.06 17.00; O116 0.16 5.18 17.14; H124 3.01 4.92 17.90; Zn127 1.50 6.06 18.53; C128 3.57 4.21 20.02; C129 2.35 4.29 19.12; H130 3.51 3.38 20.72; H131 4.48 4.07 19.44; H132 3.70 5.13 20.61; H133 1.44 4.32 19.75; H134 2.22 3.37 18.54; C135 -0.25 8.31 19.22; C136 1.20 7.95 18.90; H137 -0.58 7.84 20.15; H138 -0.38 9.39 19.34; H139 -0.94 7.98 18.44; H140 1.55 8.50 18.02; H141 1.86 8.25 19.72", "the path's end": "Ti76 1.90 5.62 13.10; O93 1.88 6.04 14.99; Ti103 3.76 6.11 15.54; Ti105 0.00 6.07 15.50; O115 3.49 5.10 16.95; O116 0.36 5.03 16.96; H124 1.85 3.02 18.41; Zn127 2.06 5.62 18.11; C128 3.18 3.12 20.12; C129 1.80 2.96 19.50; H130 3.14 3.02 21.21; H131 3.86 2.36 19.74; H132 3.61 4.10 19.90; H133 1.10 3.71 19.87; H134 1.37 1.98 19.73; C135 -0.03 6.72 19.78; C136 1.49 6.64 19.65; H137 -0.48 5.73 19.88; H138 -0.33 7.30 20.66; H139 -0.49 7.19 18.91; H140 1.92 7.65 19.57; H141 1.94 6.20 20.55"}, "run_times": ["search for the step's paths with the learned potential PET-MAD and D3(BJ) (141 atoms): 6,120 s on 16 vCPUs (AMD EPYC).", "first guesses at the step's saddles with the learned potential PET-MAD and D3(BJ) (141 atoms): 697 s on 16 vCPUs (AMD EPYC).", "searches for saddles and their ends with a learned potential, and not DFT, 3 runs (141 atoms): 46 to 292 s each on one shared H100.", "turning groups about their bonds, with no energies: 4 s on 4 vCPUs (AMD EPYC).", "relaxations with a learned potential, and not DFT, 2 runs (133 to 141 atoms): 56 to 80 s each on one shared H100.", "checks of the proposed structures with the learned potential PET-MAD and D3(BJ), 2 runs (141 atoms): 170 to 354 s each on 8 vCPUs (AMD EPYC).", "r²SCAN+rVV10 relaxation in our DFT code, with the learned potential PET-MAD choosing the steps, 12 runs (126 to 141 atoms): 74 to 434 s each on 16 vCPUs (AMD EPYC, Intel Xeon).", "r²SCAN+rVV10 single point in our DFT code, with a search for lower electronic states, 15 runs (126 to 141 atoms): 214 to 1,957 s each on 16 vCPUs (AMD EPYC, AMD EPYC 9755, Intel Xeon).", "r²SCAN+rVV10 relaxation of a molecule in our DFT code, with the learned potential PET-MAD choosing the steps, 3 runs (8 to 15 atoms): 23 to 30 s each on 8 vCPUs (AMD EPYC).", "r²SCAN+rVV10 single point of a molecule in our DFT code, with a search for lower electronic states, 3 runs (8 to 15 atoms): 15 to 55 s each on 8 vCPUs (AMD EPYC, Intel Xeon).", "r²SCAN+rVV10 search for saddles and their ends in our DFT code, with the learned potential PET-MAD choosing the steps (141 atoms): 8,657 s on 16 vCPUs (Intel Xeon).", "search for the lowest product with the learned potential PET-MAD and D3(BJ) (141 atoms): 1,330 s on 16 vCPUs (AMD EPYC).", "rev-vdW-DF2 single point of a molecule in our DFT code, with a search for lower electronic states, 2 runs (8 to 15 atoms): 12 to 21 s each on 8 vCPUs (AMD EPYC).", "RPBE single point of a molecule in our DFT code, with a search for lower electronic states, 2 runs (8 to 15 atoms): 7 to 12 s each on 8 vCPUs (AMD EPYC).", "HSE06-D3(BJ) single point of a molecule in our DFT code, with a search for lower electronic states, 2 runs (8 to 15 atoms): 16 to 31 s each on 8 vCPUs (AMD EPYC).", "rev-vdW-DF2 single point in our DFT code, with a search for lower electronic states (126 atoms): 97 s on 16 vCPUs (AMD EPYC).", "RPBE single point in our DFT code, with a search for lower electronic states (126 atoms): 88 s on 16 vCPUs (AMD EPYC).", "HSE06-D3(BJ) single point in our DFT code, with a search for lower electronic states (126 atoms): 38 s on one H200.", "rev-vdW-DF2 single points on 4 structures in our DFT code, with a search for lower electronic states (141 atoms): 1,404 s on 16 vCPUs (Intel Xeon).", "RPBE single points on 4 structures in our DFT code, with a search for lower electronic states (141 atoms): 795 s on 16 vCPUs (AMD EPYC).", "HSE06-D3(BJ) single points on 4 structures in our DFT code, with a search for lower electronic states (141 atoms): 148 s on one H100.", "r²SCAN+rVV10 force constants by finite differences in our DFT code, 5 runs (126 to 141 atoms): 2,199 to 4,105 s each on 16 vCPUs (AMD EPYC, Intel Xeon, Intel Xeon 6975P-C).", "r²SCAN+rVV10 force constants by finite differences in our DFT code, 2 runs (8 to 15 atoms): 102 to 366 s each on 8 vCPUs (AMD EPYC)."]}